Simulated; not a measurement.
{"formula": "Ta5Al3B", "space_group": "P6_3/mcm", "property": "optical response and colour of a metal", "method": {"name": "r²SCAN", "program": "dft", "known_error": "In our tests on 21 metals, its reflectance near 633 nm missed the measured one by 4 percentage points in the median, but by 19 to 28 in copper, TiN and AuAl₂, and in an earlier test by 38 in VN."}, "notes": ["The spectrum is that of independent particles, without local fields or spin–orbit coupling. The free electrons' damping isn't calculated, but taken as 0.1 eV. The transitions between bands are smeared by 0.1 eV, and their lifetimes, which would smooth peaks and dips, are left out.", "A reflectance is a flat surface's at normal incidence, and the colour is that of its mirror reflection in daylight. They and ε are means over polarisations. The film is free-standing and has that mean ε, and the sunlight is AM1.5G. The sphere is far smaller than the wavelength, and a value for a range is a mean over photon energy. The dip is the lowest clear local minimum from 390 to 750 nm, and its place is only rough.", "The lowest plasmon is taken as the first energy at which ε₁ rises through zero with an ε₂ under 2, or under 5 if that zero is sharp. The strongest peak of energy loss can lie far higher. Over 8 eV ε₁ often grazes zero, so the plasmon can be many eV wide, and another zero could have counted. Its energy hasn't been tested against measurement."], "values": {"unscreened_plasma_energy_of_free_electrons_eV": 2.84, "least_unscreened_plasma_energy_over_polarisations_eV": 2.53, "polarisation_of_plasmon_and_onset": "along c", "lowest_plasmon_eV": 20.02, "interband_onset_eV": null, "reflectance_percent": {"450 nm": 49, "550 nm": 57, "633 nm": 54, "650 nm": 53}, "permittivity_at_633_nm": {"ε1": 7.0, "ε2": 26}, "dip_in_reflectance": {"wavelength_nm": 690, "reflectance_percent": 53}, "interband_ε2": {"0.5 eV": 69, "0.75 eV": 41, "1 eV": 30, "1.25 eV": 27, "1.5 eV": 26, "2 eV": 26, "3 eV": 15, "5 eV": 8.9}, "colour_CIELAB": {"L*": 80, "a*": -4, "b*": 5, "C*": 6}, "sunlight_absorbed_by_an_opaque_piece_percent": 45, "daylight_through_a_10_nm_film_percent": 18, "width_of_hyperbolic_range_eV": 0.0, "absorption_of_a_small_sphere_in_water_um2_per_um3": {"400 to 700 nm": 13, "700 to 1350 nm": 4.6}, "mean_interband_ε2_from_800_to_2500_nm": 35}, "structure": {"cell": {"a": 7.817, "c": 5.302}, "sites": [["Ta", "4d", "1/3", "2/3", 0], ["Ta", "6g", 0.2414, 0, 0.25], ["Al", "6g", 0.596, 0, 0.25], ["B", "2b", 0, 0, 0]], "relaxed_in": "r²SCAN", "starting_structure": "a calculated one from the Open Quantum Materials Database"}, "ground_state": {"method": "r²SCAN", "program": "dft", "energy_above_hull_meV_per_atom": 0, "magnetic_order": "none"}, "notes_on_the_results": {"notes": ["The free electrons' plasma energy is 2.84 eV (2.5 across c and 3.4 along c). The plasmon is given for light polarised along c, where the crystal conducts best. That polarisation's ε₁ first rises through zero at 0.94 eV, but with an ε₂ of 36 that is too damped to count as a plasmon. The lowest zero that is sharp, or has little loss, is the plasmon at 20.02 eV.", "Up to 8 eV, the mean ε₂ of the transitions between bands has a local peak of 11 at 6.8 eV. For light polarised along c, the ε₂ of the transitions between bands is already over 1 at 0.3 eV, the lowest energy that is looked at, so no onset is given. A clear window, in which it stays under 1 just above the plasmon, is looked for only where the plasmon lies under 5 eV.", "At 633 nm, depending on the polarisation, it reflects 51% across c and 59% along c, a contrast of 8 points.", "The absorption of a small sphere of it in water has no strong, clear peak between 0.5 and 5 eV, but rises to 47 μm² per μm³ by 5 eV. The sphere's plasmon needs ε₁ near −3.5 and a small ε₂.", "From 2.65 eV to 3.83 eV, ε₁ is negative for one polarisation and positive for another, and that is the widest of several such stretches. But to count as hyperbolic it has to be larger in size than ε₂ in both, and no such range is 0.05 eV wide. Within that stretch it comes nearest at 3.36 eV, where ε is 1.6 + 13i across c and −2.5 + 14i along c."]}, "run_times": {"this_property": ["r²SCAN single point with independent-particle optics (18 atoms, 288 k-points, 213 bands, k·p interpolation between the k-points): 2.6 min on 4 vCPUs (AMD EPYC)."]}}